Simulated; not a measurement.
{"formula": "Fe2ZnAl3", "space_group": "P4/mmm", "property": "plasma frequency and Fermi velocity", "method": {"name": "r²SCAN", "program": "The DFT code and BoltzTraP2 26.3.1", "known_error": "In our tests on 28 metals, its plasma frequencies missed the measured ones by 13% in the median and were mostly too high, most of all in the magnets Fe and FeSn, at 1.7 and 2.6 times the measured."}, "notes": ["BoltzTraP2 interpolated the bands from 335 irreducible k-points. The sums over the Fermi surface are at 300 K, without spin–orbit coupling. The plasma frequency is Drude's, unscreened. All electrons are taken to have one mean free path λ, which isn't calculated. Correlations that make electrons heavier are left out.", "These are the figures of the magnetic order that is given, and can change much with that order.", "The remaining notes are on the crystal's structure and ground state.", "r²SCAN puts the magnetic metals Cr, Fe and Co too low in energy beside many of their compounds, so one that has been made can seem unstable, most of all where that element is among its competing phases.", "r²SCAN can give a metal moments that are too large, or that the real one lacks, and can choose the wrong order."], "values": {"plasma_frequency_eV": 3.51, "rms_fermi_velocity_1e5_m_per_s": 4.04, "resistivity_times_mean_free_path_1e-16_ohm_m2": 17.1, "lowest_plasma_frequency_eV": 1.74, "highest_plasma_frequency_eV": 4.11, "resistivity_times_mean_free_path_along_best_axis_1e-16_ohm_m2": 12.6, "resistivity_times_mean_free_path_along_worst_axis_1e-16_ohm_m2": 63.3}, "structure": {"cell": {"a": 2.963, "c": 8.747}, "sites": [["Fe", "2g", 0, 0, 0.3346], ["Zn", "1a", 0, 0, 0], ["Al", "1d", 0.5, 0.5, 0.5], ["Al", "2h", 0.5, 0.5, 0.1906]], "relaxed_in": "r²SCAN", "starting_structure": "a calculated one from the Alexandria database"}, "ground_state": {"method": "r²SCAN", "program": "dft", "energy_above_hull_meV_per_atom": 81, "magnetic_order": "antiferromagnetic"}, "notes_on_the_results": {"notes": ["The plasma frequency is 4.11 eV in the ab plane and 1.74 along c, with a root mean square of 3.51. On their own k-mesh, these sums have 0.37 states per eV and atom at the Fermi level.", "The resistivity times λ is 12.6 × 10⁻¹⁶ Ω m² in the ab plane and 63.3 along c, with a harmonic mean of 17.1."]}, "run_times": {"this_property": ["r²SCAN single point with band energies, 5 runs (12 atoms, 576 k-points, spin-polarised): from 14 s (bands at 157 k-points) to 18 s (bands at 335 k-points) on 16 vCPUs, summing to 80 s.", "BoltzTraP2, band interpolation and Boltzmann transport, 3 runs (12 atoms): from 4 s (12 bands, 60 irreducible k-points) to 6 s (14 bands, 335 irreducible k-points) on 4 vCPUs (AMD EPYC), summing to 14 s.", "Together these used 22 vCPU-minutes."]}}